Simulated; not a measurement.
{"step": "Al(EtCp)Cl2* → Al(EtCp)Cl* + Cl*", "abbreviations": {"EtCp": "ethylcyclopentadienyl, C7H9"}, "face": "CoAl(110)", "about": "Part of a network of reactions for the thermal atomic layer deposition of CoAl on itself. The slab was cut from the crystal at rev-vdW-DF2's lattice (a = 2.839 Å), and is 6.2 Å thick, with its lowest 50% of atoms held and Al and Co outermost. It's the face that NiAl and RhAl have lowest in rev-vdW-DF2, and its surface energy is 5% above that of CoAl's own lowest, (210), at the middle of the film's range of chemical potentials. In rev-vdW-DF2's tests of this slab with Cl, CO and an adatom, a finer k-mesh than the energies' moved an energy of adsorption by up to 0.02 eV (0.8%), a wider cell (where the site was the same) by 0.006 eV (0.3%), and more held layers by 0.04 eV (1.9%), where the percentages are of those energies' mean size. The clean slab has no moment in rev-vdW-DF2, but r²SCAN+rVV10 has a magnetic state that is 41 meV an atom lower, which isn't used.", "method": "Plane-wave PAW DFT in our DFT code. rev-vdW-DF2 made the structures and vibrations, from starts that learned potentials proposed, and r²SCAN+rVV10, optB88-vdW and RPBE are single points on those structures. optB88-vdW is close kin to rev-vdW-DF2, so their agreement shows little, and RPBE has no dispersion, so it binds large fragments too weakly. A star marks what is adsorbed. Each fragment is alone in its cell on a clean face, where a film that grows is crowded and rough. Energies are electronic, with no zero-point energy unless they say so. The slab is Al56Co56, with its lowest 56 atoms held, in a cell of 1.60 nm² by 25 Å, with a dipole correction. Its k-mesh is 2×2 shifted for structures and 2×2 shifted for energies, which are extrapolated from a Gaussian smearing of 0.2 eV. Each energy had a search for lower electronic states. rev-vdW-DF2's also tested for a magnet, and the other methods have spin only where it found one. Wavenumbers are with the slab held still, so by the reduced mass the stretch of a bond to one of its atoms is too low, by up to about half where that atom is much the lighter. Reactants and products are each at their lowest found, and apart, from runs that aren't among those timed here. Free molecules and solids were relaxed in rev-vdW-DF2 too, in cells and meshes of their own, and each method has one cutoff for them and the slab. Atoms count as bonded within 1.22 times the sum of their covalent radii plus 0.1 Å, and hollows of different stacking aren't told apart.", "search": "The learned potential PET-MAD began 18 scans and 40 guesses with the bonds half made, and refined the lowest, which it also tried at 24 other places. Another learned potential climbed from 32 copies of the lowest tops. DFT tried 1 of the lowest paths, and a lower one may exist. Moves between sites and conformers are taken to be faster than the step. One calculator jumped between all these structures, which is the likely cause of any warning on its trajectory's energy.", "known_errors": ["Against 15 barriers of small molecules on Ru, Rh, Ir and NiAl, derived from measurements (three are those of functionals that match molecular beams, one of them RPBE), the mean absolute error was 0.41 eV (46% of the mean size) in rev-vdW-DF2, 0.50 (55%) in r²SCAN+rVV10, 0.35 (39%) in optB88-vdW and 0.16 (18%) in RPBE. On average rev-vdW-DF2 put the 7 from the gas 0.56 eV (77%) too low, the 5 splittings on the surface 0.29 eV (31%) too low and the 3 recombinations 0.28 eV (22%) too high. In rev-vdW-DF2, 29 differences between them of over 0.2 eV (0.87 on average) were 58% off, and 86% had the right sign. So rev-vdW-DF2 missed our pass mark (0.2 eV and 25%, with differences under 50% off and 85% right in sign). RPBE met it. Trends between faces are barely tested. No measured case had a halogen, a precursor or a large ligand, or was on Mo or a silicide.", "In all 26 whole reactions that were checked against tabulated enthalpies (of metal halides, carbonyls and RuO₄), all four methods put the way from the gaseous precursor to the film too far uphill, by a mean 1.6 to 1.9 eV a molecule (47% to 57% of the mean size). Their spread doesn't show this error, and how it's shared among the steps is unknown.", "A random 162 steps were searched again on PET-MAD alone, about three times as hard and from another seed. In rev-vdW-DF2 its top was over 0.1 eV lower (about 14% of a typical barrier) in 24, and that much higher in 11. Only 10 of the lower ones were converged saddles that lead to the products, and those were at most 0.5 eV lower.", "As a test of the program alone, VASP made r²SCAN+rVV10 single points on the same structures for 1099 steps of smaller fragments without spin. Its barriers differed from our DFT code's by a mean 0.004 eV (0.6% of their mean size), and by at most 0.03."], "outcome": "The top is a saddle that was converged on DFT's forces, with a negative curvature along its mode. DFT relaxations from its two sides gave the structures before and after it. Those could stop at 0.05 eV/Å, so either may be a shelf and no true minimum.", "top_above_the_reactants_eV": {"rev-vdW-DF2": 0.08, "r²SCAN+rVV10": 0.09, "optB88-vdW": 0.11, "RPBE": 0.11, "range": "0.03 eV, of values near zero (0.03 eV without RPBE)"}, "top_above_the_free_molecule_eV": {"rev-vdW-DF2": -3.16, "r²SCAN+rVV10": -3.58, "optB88-vdW": -2.94, "RPBE": -1.0, "range": "2.58 eV, 97% of their mean size (0.64 eV without RPBE)", "signs": "agree"}, "reaction_energy_eV": {"rev-vdW-DF2": -0.14, "r²SCAN+rVV10": -0.18, "optB88-vdW": -0.08, "RPBE": -0.16, "range": "0.10 eV, 71% of their mean size (0.10 eV without RPBE)", "signs": "agree"}, "rates": {"about": "By transition-state theory, at kT/h over the highest in free energy of the top and the two sides, with no tunnelling, diffusion or count of equivalent paths. Where two fragments meet, a constant is per site, and is to be multiplied by both coverages. The adsorbate's atoms vibrate harmonically on a rigid slab, with imaginary modes and those under 50 cm⁻¹ raised to that, which understates the entropy of what is loosely bound.", "°C": [200, 300, 400], "forward": {"rev-vdW-DF2_zero_point_change_to_the_top_eV": -0.01, "rev-vdW-DF2_prefactor_over_the_top_at_300_°C_per_s": "3.5e+12", "log10_rate_constant_per_s": {"rev-vdW-DF2": [11.8, 11.9, 12.0], "r²SCAN+rVV10": [11.6, 11.8, 11.9], "optB88-vdW": [11.4, 11.6, 11.8], "RPBE": [11.5, 11.7, 11.8], "range": [0.4, 0.3, 0.2], "range_without_RPBE": [0.4, 0.3, 0.2]}}, "backward": {"rev-vdW-DF2_zero_point_change_to_the_top_eV": 0.0, "rev-vdW-DF2_prefactor_over_the_top_at_300_°C_per_s": "1.7e+12", "log10_rate_constant_per_s": {"rev-vdW-DF2": [9.8, 10.2, 10.5], "r²SCAN+rVV10": [9.3, 9.8, 10.2], "optB88-vdW": [10.1, 10.5, 10.7], "RPBE": [9.3, 9.8, 10.2], "range": [0.8, 0.7, 0.5], "range_without_RPBE": [0.8, 0.7, 0.5]}}, "from_the_gas": {"about": "Of an ideal gas that is trapped at every collision, and then either leaves or takes this step, on 15 sites a nm².", "collisions_per_site_and_s_at_10_Pa": [5800.0, 5300.0, 4900.0], "log10_chance_per_collision": {"rev-vdW-DF2": [0.0, 0.0, 0.0], "r²SCAN+rVV10": [0.0, 0.0, 0.0], "optB88-vdW": [0.0, 0.0, 0.0], "RPBE": [0.0, 0.0, -0.1], "range": [0.0, 0.0, 0.1], "range_without_RPBE": [0.0, 0.0, 0.0]}}}, "in_rev-vdW-DF2": {"apart": {"Al(EtCp)Cl2*": "Al to 2 Al and 2 Co; C to 1 Co (×2); C to 1 Al and 1 Co (×2); C to 1 Al; Cl to 1 Co", "Al(EtCp)Cl*": "Al to 2 Al and 2 Co; C to 1 Al and 1 Co (×2); C to 1 Co (×2); C to 1 Al", "Cl*": "Cl to 1 Al and 2 Co"}, "along_the_path": {"before": {"eV_against_the_top_on_the_structures_mesh": -0.09, "parting_Al1–Cl18_Å": 2.3, "bonded": "Al to 2 Al and 2 Co; C to 1 Co (×2); C to 1 Al and 1 Co (×2); C to 1 Al; Cl to 1 Co"}, "top": {"eV_against_the_top_on_the_structures_mesh": 0.0, "parting_Al1–Cl18_Å": 2.56, "bonded": "Al to 2 Al and 2 Co; C to 1 Co (×2); C to 1 Al and 1 Co (×2); C to 1 Al; Cl to 1 Al and 1 Co"}, "after": {"eV_against_the_top_on_the_structures_mesh": -0.17, "parting_Al1–Cl18_Å": 3.22, "bonded": "Al to 2 Al and 2 Co; C to 1 Co (×2); C to 1 Al and 1 Co (×2); C to 1 Al; Cl to 1 Al and 2 Co"}}, "at_the_top": {"bonds_to_the_slab_Å": {"Al1–Co(s)": [2.37, 2.59], "Al1–Al(s)": [2.57, 3.0], "C9–Co(s)": [2.11], "C10–Co(s)": [2.09], "C10–Al(s)": [2.47], "C12–Co(s)": [2.08], "C12–Al(s)": [2.45], "C14–Co(s)": [2.07], "C16–Al(s)": [2.29], "Cl18–Co(s)": [2.3], "Cl18–Al(s)": [2.83]}, "own_bonds_Å": {"C2–C6": 1.53, "C6–C9": 1.52, "C9–C10": 1.45, "C10–C12": 1.5, "C12–C14": 1.45, "Al1–C16": 2.16, "C9–C16": 1.52, "C14–C16": 1.52, "Al1–Cl18": 2.56, "Al1–Cl19": 2.14}, "bader_charge_e": -0.88, "bader_charges_e": {"Al1": 1.96, "C2": 0.03, "C6": 0.04, "C9": -0.15, "C10": -0.26, "C12": -0.27, "C14": -0.19, "C16": -0.71, "Cl18": -0.67, "Cl19": -0.81}, "work_function_eV": {"clean": 5.01, "with_it": 4.79}, "d_band_centre_of_the_bonded_atoms_when_clean_eV": -0.72, "largest_move_of_a_slab_atom_Å": 0.16, "wavenumbers_cm-1": "70i 62 75 84 89 103 126 146 169 185 190 214 230 244 267 329 366 404 437 515 554 580 621 723 774 813 845 863 910 931 938 958 971 1014 1028 1039 1095 1165 1167 1243 1261 1293 1296 1333 1358 1412 1442 1450 2864 2873 2923 2944 3012 3017 3018 3031 3059", "structure_Å": "Al1 0.00 0.00 1.82; C2 3.33 -1.19 4.29; H3 3.57 -2.24 4.54; H4 4.03 -0.54 4.84; H5 2.32 -0.97 4.67; C6 3.45 -0.94 2.78; H7 4.50 -1.05 2.47; H8 3.17 0.11 2.58; C9 2.59 -1.89 1.95; C10 2.98 -3.28 1.82; H11 3.89 -3.65 2.31; C12 1.75 -4.13 1.80; H13 1.76 -5.10 2.30; C14 0.61 -3.25 1.87; H15 -0.30 -3.60 2.37; C16 1.08 -1.84 2.17; H17 0.86 -1.63 3.24; Cl18 -2.12 -1.43 2.01; Cl19 -0.15 1.01 3.70; Al(s) 0.82 -1.51 -0.09; Al(s) -1.52 1.80 -0.03; Co(s) 0.78 0.96 -0.20; Co(s) -1.60 -0.69 -0.10; Co(s) 3.13 -2.34 -0.04; Al(s) 3.16 -4.83 -0.08; Co(s) 0.83 -3.96 -0.06; Al(s) -1.49 -3.22 -0.09"}}, "notes": ["Whatever has over nine atoms other than H is in a wider cell than the rest. Each energy is taken against its own cell's clean slab.", "No barrier was sought between the gas and its adsorbed state."], "doubts": ["Some of these results are doubtful; see the notes after them."], "notes_on_the_results": {"doubts": ["Al(EtCp)Cl2* has a ring that lies on the slab, and holds its Al by only one carbon, so it's well on the way to splitting.", "Al(EtCp)Cl* has a ring that lies on the slab, and holds its Al by only one carbon, so it's well on the way to splitting."]}, "run_times": ["a search for a fragment's poses with the learned potential PET-MAD (131 atoms): 928 s on 16 vCPUs (AMD EPYC).", "a search for a step's saddles with the learned potential PET-MAD (131 atoms): 817 s on 16 vCPUs (AMD EPYC).", "rev-vdW-DF2 search for a saddle and its ends in our DFT code, with the learned potential PET-MAD choosing the steps (131 atoms): 507 s on 16 vCPUs (Intel Xeon).", "rev-vdW-DF2 relaxation of a slab in our DFT code (112 atoms): 90 s on 16 vCPUs (AMD EPYC).", "rev-vdW-DF2 single point on a slab in our DFT code, with a search for lower electronic states, 3 runs (112 to 131 atoms): 39 to 3,022 s each on 16 vCPUs (AMD EPYC).", "r²SCAN+rVV10 single point on a slab in our DFT code, with a search for lower electronic states, 2 runs (112 to 131 atoms): 229 to 410 s each on 16 vCPUs (AMD EPYC, Intel Xeon).", "optB88-vdW single point on a slab in our DFT code, with a search for lower electronic states, 2 runs (112 to 131 atoms): 56 to 59 s each on 16 vCPUs (AMD EPYC).", "RPBE single point on a slab in our DFT code, with a search for lower electronic states, 2 runs (112 to 131 atoms): 37 to 41 s each on 16 vCPUs (AMD EPYC).", "searches for saddles and their ends with a learned potential, and not DFT (131 atoms): 29 s on one shared H100.", "rev-vdW-DF2 force constants of an adsorbate by finite differences in our DFT code, 4 runs (131 atoms): 722 to 2,663 s each on 16 vCPUs (AMD EPYC, Intel Xeon)."]}